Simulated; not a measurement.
{"material": "amorphous Nb₅₅Hf₄₅ oxide", "nominal_atomic_percent": {"Hf": 13.74, "Nb": 16.79, "O": 69.47}, "how_its_cells_were_made": "The learned potential PET-MAD-S 1.6 cooled 6 melts of about 99 atoms (starting temperature 3900 to 4400 K) at 85 to 97 K/ps, with its pressure corrected to DFT's, to 45% of their starting temperature, and then to 300 K in a few ps. VASP, in r²SCAN+rVV10 without spin, then relaxed each glass's atoms and volume at 0 K. Springs kept the hot anions from pairing. So fast a quench leaves more disorder than a real glass has, and the composition may really crystallise or unmix.", "cell": "Number 3 of 6. One cell's values scatter about the glass's.", "atoms_in_the_cell": {"Hf": 14, "Nb": 16, "O": 68}, "structure": {"method": "A learned potential's quench, last relaxed in r²SCAN+rVV10 by our DFT code.", "cubic_cell_side_angstrom": 11.114, "positions_angstrom": {"Hf": [[2.9, 0.92, 9.87], [10.24, 8.42, 8.55], [6.22, 1.24, 0.7], [1.92, 5.39, 5.35], [1.97, 8.1, 10.47], [8.08, 7.56, 0.45], [0.1, 2.11, 4.66], [7.8, 10.56, 9.42], [1.41, 0.03, 6.97], [3.9, 8.3, 5.69], [0.11, 11.01, 10.79], [0.29, 8.11, 5.39], [3.81, 3.44, 7.91], [4.73, 0.26, 7.1]], "Nb": [[7.87, 1.07, 3.53], [5.69, 5.96, 4.13], [8.5, 6.14, 6.26], [2.97, 4.61, 10.79], [6.16, 7.03, 8.39], [10.28, 3.44, 7.55], [4.73, 9.64, 10.5], [2.1, 2.01, 1.99], [7.39, 9.75, 6.44], [6.35, 4.95, 0.5], [5.57, 9.25, 2.81], [0.68, 5.7, 8.89], [6.88, 3.14, 8.77], [10.21, 9.34, 2.74], [4.64, 2.75, 4.65], [2.32, 9.53, 2.32]], "O": [[6.14, 11.0, 2.61], [4.73, 7.09, 7.26], [7.64, 6.21, 4.65], [3.47, 2.88, 9.99], [10.08, 6.45, 9.2], [7.33, 7.82, 6.88], [10.93, 3.86, 9.22], [6.87, 1.51, 9.88], [0.17, 9.1, 10.19], [8.87, 9.82, 7.73], [1.07, 0.49, 5.08], [1.17, 3.71, 4.6], [4.44, 5.52, 0.15], [9.41, 0.26, 10.25], [4.2, 1.13, 5.37], [5.75, 4.37, 5.07], [9.48, 4.53, 6.17], [7.46, 4.06, 10.25], [6.81, 8.31, 1.78], [2.0, 7.98, 1.35], [2.23, 3.79, 1.16], [9.96, 7.3, 6.71], [6.37, 2.06, 4.16], [4.33, 10.75, 9.0], [0.43, 6.35, 4.54], [7.94, 5.69, 1.16], [3.62, 2.76, 3.13], [6.59, 6.6, 10.31], [5.76, 7.99, 4.32], [9.69, 8.05, 1.52], [3.45, 3.81, 5.99], [0.73, 4.97, 7.09], [7.69, 10.61, 4.87], [0.45, 1.91, 2.67], [1.53, 5.97, 10.71], [0.99, 9.1, 3.69], [5.74, 3.18, 0.84], [9.23, 1.93, 4.45], [1.07, 0.31, 9.05], [4.33, 9.23, 1.37], [2.63, 4.87, 8.8], [5.67, 5.46, 2.41], [5.4, 4.49, 8.66], [9.69, 8.73, 4.42], [7.85, 1.74, 1.82], [3.06, 10.04, 6.65], [5.46, 9.67, 6.21], [0.5, 10.26, 1.57], [8.52, 2.79, 7.9], [2.6, 10.03, 10.79], [6.54, 10.3, 11.03], [9.06, 10.73, 2.64], [8.65, 8.67, 9.96], [6.82, 0.04, 7.62], [2.79, 0.29, 2.35], [4.39, 0.61, 0.19], [0.28, 9.5, 7.05], [0.05, 2.0, 6.85], [5.47, 2.22, 7.61], [3.65, 9.19, 3.77], [3.82, 6.27, 4.62], [1.51, 1.41, 0.23], [7.45, 5.57, 7.73], [2.98, 1.46, 7.79], [6.18, 8.87, 8.99], [3.95, 7.99, 10.02], [2.13, 7.48, 6.07], [1.22, 7.49, 8.59]]}}, "density": {"method": "The volume that VASP's r²SCAN+rVV10 gave after the learned potential's quench.", "known_error": "It was 4% from the measured density (root mean square) in 45 oxide glasses and dense films.", "g_per_cm3": 6.14}, "thermal_conductivity": {"method": "Calculated by the harmonic theory of Allen and Feldman, in r²SCAN+rVV10 without spin, by our plane-wave PAW DFT code. That relaxed the cell's atoms again at its volume, to 0.003 eV/Å, and found its force constants by perturbation theory, at 500 eV and Γ. They were interpolated to 4×4×4 wavevectors, with the long-ranged forces of the Born charges. A mode's diffusivity sums its couplings to the others by the heat flux, and we gave that sum's delta function a Gaussian's standard deviation of 1.1 meV, which is four spacings of the lower half of the modes. The modes have Bose–Einstein statistics, and the structure is frozen at every temperature. Anharmonicity, the long free paths of sound waves, any electrons' heat and a film's interfaces are left out.", "known_error": "It usually reads low, and it failed its check on films. For about 55 bulk oxide glasses at room temperature, it gave a median 0.8 of the measured value, and 0.65 to 1.1 for eight in ten. About a quarter of those were measured as diffusivities, which we multiplied by our own heat capacities. For 19 oxide and nitride films the median was 0.8 too, but that range was 0.5 to 1.6, and it predicted the changes between one laboratory's films no better than assuming none. In–Zn and In–Ga–Zn oxides read 0.45 to 0.75, and no oxide of Hf or Zr could be checked. Other temperatures are nearly unchecked, and the cold values can be much lower still, as Si₃N₄'s was at 100 K.", "cautions": ["Some of these results are doubtful; see the notes after them."], "at_300_k_w_per_m_k": 0.689, "along_x_y_and_z_at_300_k_w_per_m_k": [0.71, 0.717, 0.64], "by_temperature_w_per_m_k": {"100 K": 0.352, "150 K": 0.476, "200 K": 0.569, "250 K": 0.638, "300 K": 0.689, "400 K": 0.755, "500 K": 0.792, "600 K": 0.815}, "notes_on_the_results": {"cautions": ["In this cell, some interpolated modes away from Γ are imaginary, and are left out."]}}, "dielectric_response": {"method": "Perturbation theory in r²SCAN+rVV10 by our DFT code, on a shifted 2×2×2 mesh, with the ions' part from the harmonic modes at Γ. One soft mode can dominate that part in a cell.", "known_error": "These weren't themselves checked against measurements. In 356 oxide cells both constants were a median 2% above those of a method in VASP, whose static constant erred by about 25% against measured oxides. That one was 1.6 to 1.8 times too high for five of nine films with much La or Zr, and only 0.4 to 0.6 of the four highest measured constants, those of Nb₂O₅, SrTa₂O₆, LaLuO₃ and a bismuth borate.", "electronic_dielectric_constant": 4.3, "static_dielectric_constant": 17.5, "mean_born_charges_e": {"Hf": 5.17, "Nb": 5.85, "O": -2.44}}, "run_times": ["r²SCAN+rVV10 relaxation, perturbation theory with a field and Allen–Feldman sums in our DFT code (98 atoms): 680 s on 16 vCPUs (AMD EPYC)."]}